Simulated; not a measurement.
{"formula": "HoBi2O4I", "space_group": "P4/mmm", "property": "electric field gradients and quadrupole couplings", "method": {"name": "r²SCAN", "program": "our DFT code", "known_error": "In our tests on 74 crystals, 83 quadrupole couplings of various elements lay typically 10% from the measured ones, and within 25% four times in five, though small ones can be far off."}, "notes": ["The gradients are for atoms at rest. Vzz is the tensor's principal value of largest size. A coupling is the size of eQVzz/h, for the isotope's tabulated quadrupole moment Q (Stone, IAEA, INDC(NDS)-0833, 2021, and for Bi arXiv:2503.19488). The gradients are calculated with harder PAW data than usual, which can change the gradients at elements other than Bi by about a tenth.", "Spin–orbit coupling is left out, which can move the gradients at and beside Bi and I. In our tests it moved some heavy elements' by next to nothing, and Bi's in Bi₂Se₃ by over half.", "Any hyperfine field from the 4f moments of Ho is left out.", "The remaining notes are on the crystal's structure and ground state.", "Ho is calculated as trivalent, with its 4f electrons held in the core, so their moment and levels are left out. Its PAW file is pslibrary's, regenerated with an added f projector that was set by agreement with VASP.", "The gap in r²SCAN is typically 20 to 30% too narrow, by our tests.", "With spin–orbit coupling a gap in r²SCAN is usually too narrow, so it needn't be nearer the real one than the gap without.", "The ground state's values with spin–orbit coupling are our DFT code's without it, plus the changes that VASP finds in r²SCAN, since our DFT code can't add it with our PAW files that hold 4f electrons in the core."], "caution": "Some of these results are doubtful; see the notes after them.", "values": {"sites": {"Ho": {"Vzz_1e21_V_per_m2": null}, "Bi": {"Vzz_1e21_V_per_m2": -21.3, "asymmetry": 0.0, "Vzz_axis": "along c", "isotope": "209Bi", "quadrupole_coupling_size_MHz": 217, "highest_NQR_line_MHz": 36.2}, "O": {"Vzz_1e21_V_per_m2": 6.46, "asymmetry": 0.82, "isotope": "17O", "quadrupole_coupling_size_MHz": 4.0, "highest_NQR_line_MHz": 1.09}, "I": {"Vzz_1e21_V_per_m2": 14.7, "asymmetry": 0.0, "isotope": "127I", "quadrupole_coupling_size_MHz": 244, "highest_NQR_line_MHz": 73.3}}}, "structure": {"cell": {"a": 3.898, "c": 9.672}, "sites": [["Ho", "1a", 0, 0, 0], ["Bi", "2h", 0.5, 0.5, 0.2537], ["O", "4i", 0, 0.5, 0.1404], ["I", "1b", 0, 0, 0.5]], "relaxed_in": "r²SCAN", "starting_structure": "a measured one from the Crystallography Open Database"}, "ground_state": {"method": "r²SCAN", "program": "our DFT code", "energy_above_hull_meV_per_atom": 0, "magnetic_order_without_4f_moments": "none"}, "notes_on_the_results": {"notes": ["In 10²¹ V/m², Vzz comes out as −2.23 (asymmetry 0.00) at Ho. That isn't given as a value, since the 4f electrons are frozen as a round shell, which leaves out their own gradient.", "By Löwdin's projections, Bi's p orbital along the axis of Vzz holds 0.68 electrons, and the two across it 0.55 each on average. These counts move charge from anions to cations, so they compare only between sites with like neighbours, and to about 0.03 electron. In our tests an imbalance of under 0.2 electron followed the gradient poorly.", "Where the asymmetry is near 1, Vzz's sign and axis say little.", "The remaining notes are on the crystal's structure and ground state.", "The ground state's band edges weren't searched for again with spin–orbit coupling, so its gap with that may be too wide."]}, "run_times": {"this_property": ["Our DFT code, r²SCAN single point with electric field gradients (8 atoms, 256 k-points, 800 eV cutoff): 13 s on 4 vCPUs (AMD EPYC).", "Our DFT code, r²SCAN single point (8 atoms, 256 k-points): 9 s on 4 vCPUs (AMD EPYC).", "Together these used 88 vCPU-seconds."]}}